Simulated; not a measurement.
{"formula": "MgZn4Te5", "space_group": "P3m1", "property": "effective masses", "method": {"name": "r²SCAN+rVV10 without spin–orbit coupling or phonons, as the bare bands' conductivity masses, averaged over each edge's carriers at 300 K", "program": "The DFT code and BoltzTraP2 26.3.1", "known_error": "In our tests against HSE06 with spin–orbit coupling, r²SCAN's mean masses were 8% off for the electrons of 12 semiconductors and 13% off for the holes of nine, which were mostly too light."}, "notes": ["A carrier's mass is the harmonic mean over directions.", "The distance to the next band is the least at one k-point, among the states within 0.1 eV of the edge.", "Spin–orbit coupling on its heavy atoms can change the masses markedly.", "Spin–orbit coupling splits a degenerate valence top, and can make the holes' density-of-states mass lighter.", "Values are capped at 50 mₑ. A heavier mass is only rough, and the interpolation's noise can make it far too light.", "The remaining notes are on the crystal's structure and ground state.", "The gap in r²SCAN+rVV10 is typically 20 to 30% too narrow, by our tests.", "With spin–orbit coupling a gap in r²SCAN+rVV10 is usually too narrow, so it needn't be nearer the real one than the gap without."], "caution": "The crystal's structure or ground state is in some doubt; see the notes after the results.", "values": {"electron_mass_mₑ": 0.15, "electron_masses_by_direction_mₑ": {"in the ab plane": 0.14, "along c": 0.18}, "electron_density_of_states_mass_mₑ": 0.14, "effective_density_of_conduction_states_at_300_K_per_cm3": 1.3e+18, "conduction_bottom_at": "Γ", "distance_to_the_next_conduction_band_eV": 0.04, "hole_mass_mₑ": 0.96, "hole_masses_by_direction_mₑ": {"in the ab plane": 0.64, "along c": "over 50"}, "hole_density_of_states_mass_mₑ": 1.3, "effective_density_of_valence_states_at_300_K_per_cm3": 3.7e+19, "valence_top_at": "Γ", "distance_to_the_next_valence_band_eV": 0.0}, "structure": {"cell": {"a": 4.33, "c": 35.871}, "sites": [["Mg", "1a", 0, 0, 0], ["Mg", "1a", 0, 0, 0.206], ["Zn", "1a", 0, 0, 0.4065], ["Zn", "1a", 0, 0, 0.6025], ["Zn", "1a", 0, 0, 0.7985], ["Zn", "1b", "1/3", "2/3", 0.1025], ["Zn", "1b", "1/3", "2/3", 0.3086], ["Zn", "1b", "1/3", "2/3", 0.5045], ["Zn", "1b", "1/3", "2/3", 0.7005], ["Zn", "1b", "1/3", "2/3", 0.8964], ["Te", "1a", 0, 0, 0.0778], ["Te", "1a", 0, 0, 0.2838], ["Te", "1a", 0, 0, 0.4801], ["Te", "1a", 0, 0, 0.6761], ["Te", "1a", 0, 0, 0.8721], ["Te", "1b", "1/3", "2/3", 0.1759], ["Te", "1b", "1/3", "2/3", 0.3821], ["Te", "1b", "1/3", "2/3", 0.5781], ["Te", "1b", "1/3", "2/3", 0.7741], ["Te", "1b", "1/3", "2/3", 0.9699]], "relaxed_in": "r²SCAN+rVV10", "starting_structure": "a calculated one from the Alexandria database"}, "ground_state": {"method": "r²SCAN+rVV10", "program": "dft", "energy_above_hull_meV_per_atom": 17, "magnetic_order": "none"}, "notes_on_the_results": {"notes": ["Holes, whose edge lies at Γ: 0.64 mₑ in the ab plane and 95 along c, with a harmonic mean of 0.96. Their density-of-states mass, with all bands and valleys, is 1.29 mₑ. Two bands meet at the edge.", "The remaining notes are on the crystal's structure and ground state.", "The ground state's band edges weren't searched for again with spin–orbit coupling, so its gap with that may be too wide."]}, "run_times": {"this_property": ["r²SCAN+rVV10 single point with band energies, 6 runs (20 atoms, 27 k-points): from 16 s (bands at 19 k-points) to 98 s (bands at 320 k-points) on 16 vCPUs (AMD EPYC), summing to 5.3 min.", "r²SCAN+rVV10 single point with band energies (20 atoms, 27 k-points, bands at 1 k-point): 22 s on 4 vCPUs (AMD EPYC).", "BoltzTraP2, band interpolation and Boltzmann transport (20 atoms, 16 bands, 170 irreducible k-points): 7 s on 4 vCPUs (AMD EPYC).", "Together these used 86 vCPU-minutes."]}}